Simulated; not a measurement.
{"formula": "CaHfO3", "space_group": "R-3c", "property": "dielectric response", "method": {"name": "r²SCAN perturbation theory, at 0 K", "program": "dft"}, "notes": ["The indices and the reflectance, at normal incidence, hold well below the gap and above the vibrations, and the polarisability is by Clausius and Mossotti's relation. A single permittivity is a mean over directions, and the single index and the reflectance follow from the mean electronic permittivity. The principal indices are listed lowest first, and the birefringence is their spread.", "Tensors have x along a and y in the plane of a and b, and a Born tensor is that of the atom at its site's listed position, with a row for each direction of the field.", "The listed frequencies are harmonic, at Γ and transverse, with each degenerate set given once, and a negative one is imaginary. Stability away from Γ wasn't calculated.", "The values leave out spin–orbit coupling.", "The remaining notes are on the crystal's structure and ground state.", "The gap in r²SCAN is typically 20 to 30% too narrow, by our tests."], "caution": "The crystal's structure or ground state is in some doubt; see the notes after the results.", "structure": {"cell": {"a": 5.673, "c": 13.911}, "sites": [["Ca", "6a", 0, 0, 0.25], ["Hf", "6b", 0, 0, 0], ["O", "18e", 0.4065, 0, 0.25]], "relaxed_in": "r²SCAN", "starting_structure": "a calculated one from the Open Quantum Materials Database"}, "values": {"static_permittivity": null, "electronic_permittivity": 4.06, "ionic_permittivity": null, "refractive_index": 2.02, "principal_refractive_indices": [1.989, 2.029, 2.029], "birefringence": 0.041, "reflectance_below_the_gap": 0.113, "electronic_polarisability_Å3_per_formula_unit": 7.8, "static_permittivity_tensor": null, "electronic_permittivity_tensor": [[4.12, 0, 0], [0, 4.12, 0], [0, 0, 3.95]], "born_charges_e": [{"site": "Ca", "mean": 2.46, "tensor": [[2.54, 0, 0], [0, 2.54, 0], [0, 0, 2.3]]}, {"site": "Hf", "mean": 5.53, "tensor": [[5.63, -0.46, 0], [0.46, 5.63, 0], [0, 0, 5.33]]}, {"site": "O", "mean": -2.66, "tensor": [[-2.05, 0, 0], [0, -3.39, -1.16], [0, -1.25, -2.54]]}], "infrared_active_frequencies_cm-1": [-125, 101, 182, 212, 247, 327, 513, 557], "permittivity_that_each_adds": null, "other_optical_frequencies_cm-1": [-31, -5, 215, 267, 352, 383, 383, 451, 602, 816], "highest_polar_longitudinal_frequency_cm-1": 734}, "ground_state": {"method": "r²SCAN", "program": "dft", "energy_above_hull_meV_per_atom": 32, "magnetic_order": "none"}, "notes_on_the_results": {"notes": ["The static permittivity is too unsure to count as a result. A vibration at Γ is imaginary, at 125i cm⁻¹, so in r²SCAN the crystal would distort, unless zero-point motion or heat holds it. The ions' response holds only at a minimum. Moving the atoms along the vibration at 125i cm⁻¹ would lower the space group to R3c. From the electrons and the real vibrations alone, the static permittivity would be 32.5 in the plane of a and b and 12.6 along c, with a mean of 25.9. That leaves out a polar vibration that came out imaginary or at zero, so a real crystal's value may be far higher for a field along that vibration's dipole.", "The lowest optical vibration's kinetic energy is 59% Ca and 41% O, and the highest one's 100% O.", "The structure's symmetry forbids piezoelectricity.", "The remaining notes are on the crystal's structure and ground state.", "The crystal lies 32 meV per atom above another structure of this formula, one from the Materials Project in space group Pnma."], "on_the_method": {"known_error": "In our tests against measurements, in r²SCAN, electronic permittivities under 5, in transition metals' compounds, were typically 10% off (4 crystals)."}}, "run_times": {"this_property": ["r²SCAN DFPT Γ-point phonons, permittivity and Born charges with their ground state (10 atoms, 4×4×4 k-mesh, further k-points of its own for the field's response): 33 s on 16 vCPUs (Intel Xeon)."]}}